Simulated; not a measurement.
{"formula": "Ba5Si6", "space_group": "Cmmm", "property": "electric field gradients and quadrupole couplings", "method": {"name": "r²SCAN", "program": "dft", "known_error": "In our tests on 74 crystals, 83 quadrupole couplings of various elements lay typically 10% from the measured ones, and within 25% four times in five, though small ones can be far off."}, "notes": ["The gradients are for atoms at rest. Vzz is the tensor's principal value of largest size. A coupling is the size of eQVzz/h, for the isotope's tabulated quadrupole moment Q (Stone, IAEA, INDC(NDS)-0833, 2021). A site's number counts its element's sites in the structure's order."], "caution": "Some of these results are doubtful; see the notes after them.", "values": {"sites": {"Ba1": {"Vzz_1e21_V_per_m2": -4.46, "asymmetry": 0.24, "Vzz_axis": "along c", "isotope": "137Ba", "quadrupole_coupling_size_MHz": 25.5, "highest_NQR_line_MHz": 12.9}, "Ba2": {"Vzz_1e21_V_per_m2": 2.61, "asymmetry": 0.3, "Vzz_axis": "along a", "isotope": "137Ba", "quadrupole_coupling_size_MHz": 14.9, "highest_NQR_line_MHz": 7.56}, "Ba3": {"Vzz_1e21_V_per_m2": 3.11, "asymmetry": 0.84, "Vzz_axis": "along b (towards a neighbouring Si)", "isotope": "137Ba", "quadrupole_coupling_size_MHz": 17.8, "highest_NQR_line_MHz": 9.86}, "Si1": {"Vzz_1e21_V_per_m2": 2.95, "asymmetry": 0.94}, "Si2": {"Vzz_1e21_V_per_m2": -3.04, "asymmetry": 0.98}, "Si3": {"Vzz_1e21_V_per_m2": -3.35, "asymmetry": 0.08}}}, "structure": {"cell": {"a": 4.116, "b": 31.195, "c": 5.084}, "sites": [["Ba", "2a", 0, 0, 0], ["Ba", "4i", 0, 0.3877, 0], ["Ba", "4j", 0, 0.1961, 0.5], ["Si", "4i", 0, 0.2722, 0], ["Si", "4j", 0, 0.08, 0.5], ["Si", "4j", 0, 0.4611, 0.5]], "relaxed_in": "r²SCAN", "starting_structure": "a calculated one from the Alexandria database"}, "ground_state": {"method": "r²SCAN", "program": "dft", "energy_above_hull_meV_per_atom": 13, "magnetic_order": "none"}, "notes_on_the_results": {"notes": ["At Si1, Si2 and Si3, a coarser mesh of k-points may change the gradient by up to a quarter, or by 0.04 × 10²¹ V/m² where it is small.", "Where the asymmetry is near 1, Vzz's sign and axis say little."]}, "run_times": {"this_property": ["r²SCAN single point with electric field gradients, 2 runs (11 atoms): 8 s (400 k-points) and 16 s (800 k-points) on 16 vCPUs (AMD EPYC)."]}}